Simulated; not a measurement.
{"formula": "SrCoGa2", "space_group": "Cmcm", "property": "altermagnetism and spin splitting", "method": {"name": "r²SCAN", "program": "dft", "known_error": "Its classing of a given order agreed with a second analysis for all 137 antiferromagnets in our tests, so it is as sure as the calculated order and structure."}, "notes": ["The remaining notes are on the crystal's structure and ground state.", "r²SCAN puts the magnetic metals Cr, Fe and Co too low in energy beside many of their compounds, so one that has been made can seem unstable, most of all where that element is among its competing phases.", "r²SCAN can give a metal moments that are too large, or that the real one lacks, and can choose the wrong order."], "structure": {"cell": {"a": 4.013, "b": 11.437, "c": 7.172}, "sites": [["Sr", "4c", 0, 0.0495, 0.25], ["Co", "4c", 0, 0.7736, 0.25], ["Ga", "8f", 0, 0.3223, 0.0609]], "relaxed_in": "r²SCAN", "starting_structure": "a guess, made by putting other elements into a known structure and scaling its cell"}, "values": {"is_altermagnet": false, "largest_spin_moment_within_a_sphere_μB": 1.4}, "ground_state": {"method": "r²SCAN", "program": "dft", "energy_above_hull_meV_per_atom": 169, "magnetic_order": "antiferromagnetic"}, "notes_on_the_results": {"notes": ["In the calculated order, spins are parallel out to 4.01 Å, and opposed in all of the Co–Co pairs at 4.14 Å. The real crystal's pattern can be another.", "It isn't an altermagnet, since an inversion takes one spin's atoms to the other's, which makes the two spins' bands the same at every k-point. None of the orders that were searched is one."]}}